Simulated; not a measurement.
{"formula": "Mg2SnS4", "space_group": "Pnma", "property": "elastic stiffness", "method": {"name": "r²SCAN, from the stresses under strains of about 1% with the atoms relaxed, at 0 K", "program": "dft", "known_error": "In our tests of r²SCAN on semiconductors and insulators without moments, the bulk modulus was typically 6% from the measured one (167 crystals), and the shear modulus 4%, mostly too high (57)."}, "notes": ["The constants are the independent ones, in Voigt's notation, with x along a and y in the plane of a and b.", "The first three moduli are a polycrystal's, as Hill's means of Reuss's and Voigt's bounds, and they give the sound speeds and the Debye temperature. The hydrostatic bulk modulus is a single crystal's, in the limit of zero pressure. The minimum conductivity is Cahill's estimate of what vibrations alone would carry in the same solid fully disordered, at high temperature, and isn't the crystal's.", "An elastically stable crystal can still have unstable vibrations.", "The values leave out spin–orbit coupling.", "The remaining notes are on the crystal's structure and ground state.", "The gap in r²SCAN is typically 20 to 30% too narrow, by our tests."], "values": {"bulk_modulus_GPa": 55.2, "shear_modulus_GPa": 28.6, "young_modulus_GPa": 73.2, "poisson_ratio": 0.28, "elastically_stable": true, "elastic_constants_GPa": {"C11": 87.5, "C12": 35.7, "C13": 30.4, "C22": 88.1, "C23": 29.4, "C33": 137, "C44": 24.8, "C55": 24.9, "C66": 25.7}, "density_g_per_cm3": 3.21, "hydrostatic_bulk_modulus_GPa": 54.4, "bulk_modulus_bounds_GPa": [54.4, 55.9], "shear_modulus_bounds_GPa": [27.7, 29.5], "universal_anisotropy_index": 0.35, "bulk_over_shear_modulus": 1.93, "young_moduli_along_x_y_z_GPa": [70.3, 71.2, 122], "linear_compressibilities_along_x_y_z_per_TPa": [7.07, 7.07, 4.22], "longitudinal_sound_speed_km_per_s": 5.4, "transverse_sound_speed_km_per_s": 2.99, "mean_sound_speed_km_per_s": 3.33, "debye_temperature_K": 354, "minimum_lattice_thermal_conductivity_W_per_m_K": 0.81}, "measured": ["Measured: density 3.237 g/cm³ (orthorhombic, single crystal, calculated from X-ray cell)."], "structure": {"cell": {"a": 13.011, "b": 7.541, "c": 6.242}, "sites": [["Mg", "4a", 0, 0, 0], ["Mg", "4c", 0.2306, 0.25, 0.4987], ["Sn", "4c", 0.41, 0.25, 0.9247], ["S", "4c", 0.0752, 0.25, 0.7511], ["S", "4c", 0.4078, 0.25, 0.3036], ["S", "8d", 0.1683, 0.5041, 0.2428]], "relaxed_in": "r²SCAN", "starting_structure": "a calculated one from the Materials Project"}, "ground_state": {"method": "r²SCAN", "program": "dft", "energy_above_hull_meV_per_atom": 10, "magnetic_order": "none"}, "run_times": {"this_property": ["r²SCAN relaxation in a fixed cell for the elastic constants, 7 runs (28 atoms, 36 k-points): from 15 s (3 steps) to 32 s (5 steps) on 16 vCPUs (AMD EPYC), summing to 3.0 min."]}}